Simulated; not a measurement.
{"formula": "HfAl3", "space_group": "I4/mmm", "property": "relaxed structure and ground state", "method": {"name": "r²SCAN0", "program": "dft", "in_general": "The crystal is relaxed with density functional theory in a plane-wave PAW code, using r²SCAN0, a hybrid of r²SCAN with a quarter of exact exchange, with spin. DFT starts from a learned potential's guess (PET-MAD or PET-OMat) where that lies near the starting structure, and from the starting structure too where the guess goes far. A few collinear magnetic orders are tried wherever a moment survives, and the relaxation keeps the starting symmetry unless such an order lowers it. All this is at 0 K, for perfectly ordered crystals, without zero-point energy, spin–orbit coupling, a Hubbard U or long-range dispersion forces. Here r²SCAN relaxes each crystal first and searches its magnetic orders. r²SCAN0 then relaxes it again on a coarser k-mesh, and its energy is corrected to the usual mesh by the change that r²SCAN shows between the two. In HSE06, where we tested it, that leaves an error of about 2 meV per atom in an insulator, and up to 20 in a metal. Where both functionals give a crystal no moments and a gap of over 0.15 eV, and r²SCAN shows that the coarser mesh displaces its structure, that is corrected in the same way."}, "notes": ["r²SCAN0 began from r²SCAN's result, and ran on a coarser k-mesh. Its energy is corrected to the usual mesh by the change that r²SCAN shows between the two, which in a metal leaves it uncertain by 5 to 20 meV per atom."], "structure": {"cell": {"a": 3.969, "c": 17.046}, "sites": [["Hf", "4e", 0, 0, 0.1187], ["Al", "4c", 0, 0.5, 0], ["Al", "4d", 0, 0.5, 0.25], ["Al", "4e", 0, 0, 0.3753]], "relaxed_in": "r²SCAN0", "starting_structure": "a calculated one from the Materials Project", "before_relaxation": {"space_group": "I4/mmm", "cell": {"a": 3.97, "c": 17.086}, "sites": [["Hf", "4e", 0, 0, 0.1194], ["Al", "4c", 0, 0.5, 0], ["Al", "4d", 0, 0.5, 0.25], ["Al", "4e", 0, 0, 0.3751]]}}, "values": {"volume_Å3_per_atom": 16.79, "density_g_per_cm3": 6.42, "formation_energy_eV_per_atom": -0.492, "band_gap_eV": 0.0, "magnetic_order": "none"}, "notes_on_the_results": {"notes": ["Relaxed HfAl₃: space group I4/mmm, 8 atoms in the primitive cell, 16.79 Å³ per atom, 6.42 g/cm³", "Neighbours: Hf has 12 Al (4 at 2.81, 4 at 2.83 and 4 at 2.99 Å) [cuboctahedron]. Al1 has 8 Al (4 at 2.81 and 4 at 2.91 Å) and 4 Hf at 2.83 Å [cuboctahedron]. Al2 has 8 Al (4 at 2.81 and 4 at 2.92 Å) and 4 Hf at 2.99 Å [cuboctahedron]. Al3 has 4 Hf at 2.81 Å and 8 Al (4 at 2.91 and 4 at 2.92 Å) [cuboctahedron]. The shortest Hf–Hf distance is 3.97 Å.", "Formation energy: −0.492 eV per atom, from hcp Hf (space group P6_3/mmc) and fcc Al (space group Fm-3m).", "Magnetism: no moments.", "r²SCAN had relaxed the crystal to 16.85 Å³ per atom.", "Band gap (r²SCAN0): none, so it is a metal."]}, "run_times": {"this_calculation": ["The learned potential PET-MAD, first guess at the structure, which DFT may not use (8 atoms): 7 s on 4 vCPUs (AMD EPYC).", "r²SCAN single point, 6 runs (8 atoms): from 4 s (147 k-points) to 14 s (243 k-points, spin-polarised, light settings) on 4 vCPUs, summing to 44 s.", "r²SCAN relaxation (8 atoms, 400 k-points, 5 steps): 15 s on 4 vCPUs (Intel Xeon Platinum 8488C).", "r²SCAN0 relaxation (8 atoms, 147 k-points, 4 steps): 6.1 min on 16 vCPUs (Intel Xeon).", "Together these used 1.7 vCPU-hours."]}}